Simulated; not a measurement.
{"formula": "Ba2Y3Si2O8F5", "space_group": "Pba2", "property": "infrared spectrum", "method": {"name": "r²SCAN, from the harmonic vibrations at Γ and the Born charges", "program": "dft", "known_error": "In our tests of r²SCAN on 200 measured infrared and Raman lines of 41 crystals, half of the frequencies were within 1.6% and nine in ten within 7%, soft ones worst, but no intensity was compared with a measurement."}, "notes": ["By symmetry, the optical modes are 29A2, seen in Raman spectra alone; and 28A1 + 30B1 + 30B2, seen in both Raman and infrared spectra.", "Only a few kinds of bond are examined in naming a mode's motion, so it may also stretch others.", "The lines are at their harmonic, transverse frequencies. Stability away from Γ wasn't calculated. Intensities are areas, averaged over directions and for a mole of the formula as it's written. A relative one has the largest as 100, and is null where symmetry forbids the line. Brackets give the direction of the field that is absorbed. Only the main shares of the kinetic energy are given.", "The remaining notes are on the crystal's structure and ground state.", "The gap in r²SCAN is typically 20 to 30% too narrow, by our tests."], "caution": "Some of these results are doubtful; see the notes after them.", "structure": {"cell": {"a": 8.874, "b": 12.647, "c": 5.095}, "sites": [["Ba", "4c", 0.1414, 0.2945, 0], ["Y", "2a", 0, 0, 0.0042], ["Y", "4c", 0.1781, 0.5609, 0.444], ["Si", "4c", 0.0766, 0.8429, 0.4386], ["O", "4c", 0.0825, 0.8581, 0.7536], ["O", "4c", 0.0885, 0.1264, 0.3176], ["O", "4c", 0.1222, 0.7259, 0.3339], ["O", "4c", 0.1873, 0.9259, 0.2804], ["F", "2b", 0, 0.5, 0.1551], ["F", "4c", 0.0622, 0.4102, 0.6093], ["F", "4c", 0.2273, 0.0779, 0.8436]], "relaxed_in": "r²SCAN", "starting_structure": "a measured one from the Crystallography Open Database"}, "values": {"infrared_active_lines": 88, "strongest_line_cm-1": 896, "its_intensity_km_per_mol": 1288, "total_intensity_km_per_mol": 11225, "highest_polar_longitudinal_frequency_cm-1": 1015, "lines": [{"frequency_cm-1": 61, "symmetry": "A1 (∥ c)", "relative_intensity": 2, "raman_active": true, "kinetic_energy": "Ba 88%"}, {"frequency_cm-1": 61, "symmetry": "B1 (∥ a)", "relative_intensity": 1, "raman_active": true, "kinetic_energy": "Ba 87%"}, {"frequency_cm-1": 64, "symmetry": "B2 (∥ b)", "relative_intensity": 4, "raman_active": true, "kinetic_energy": "Ba 63%, F 17%"}, {"frequency_cm-1": 67, "symmetry": "A2", "relative_intensity": null, "raman_active": true, "kinetic_energy": "Ba 47%, Y 27%"}, {"frequency_cm-1": 80, "symmetry": "B2 (∥ b)", "relative_intensity": 2, "raman_active": true, "kinetic_energy": "Ba 45%, Y 31%"}, {"frequency_cm-1": 83, "symmetry": "A2", "relative_intensity": null, "raman_active": true, "kinetic_energy": "Ba 76%"}, {"frequency_cm-1": 84, "symmetry": "A1 (∥ c)", "relative_intensity": 0, "raman_active": true, "kinetic_energy": "Ba 77%"}, {"frequency_cm-1": 93, "symmetry": "B1 (∥ a)", "relative_intensity": 0, "raman_active": true, "kinetic_energy": "Ba 55%, F 22%"}, {"frequency_cm-1": 98, "symmetry": "B1 (∥ a)", "relative_intensity": 0, "raman_active": true, "kinetic_energy": "F 33%, Y 23%, O 21%"}, {"frequency_cm-1": 106, "symmetry": "B2 (∥ b)", "relative_intensity": 1, "raman_active": true, "kinetic_energy": "Ba 44%, Y 34%"}, {"frequency_cm-1": 106, "symmetry": "A2", "relative_intensity": null, "raman_active": true, "kinetic_energy": "Ba 67%"}, {"frequency_cm-1": 108, "symmetry": "B1 (∥ a)", "relative_intensity": 4, "raman_active": true, "kinetic_energy": "Ba 56%, Y 21%"}, {"frequency_cm-1": 112, "symmetry": "B2 (∥ b)", "relative_intensity": 10, "raman_active": true, "kinetic_energy": "Ba 46%, F 28%, Y 16%"}, {"frequency_cm-1": 113, "symmetry": "B1 (∥ a)", "relative_intensity": 2, "raman_active": true, "kinetic_energy": "F 38%, Y 27%, Ba 22%"}, {"frequency_cm-1": 115, "symmetry": "A2", "relative_intensity": null, "raman_active": true, "kinetic_energy": "Ba 44%, F 26%, Y 24%"}, {"frequency_cm-1": 117, "symmetry": "B2 (∥ b)", "relative_intensity": 2, "raman_active": true, "kinetic_energy": "F 51%, O 19%, Ba 18%"}, {"frequency_cm-1": 121, "symmetry": "A1 (∥ c)", "relative_intensity": 3, "raman_active": true, "kinetic_energy": "Ba 55%, Y 23%"}, {"frequency_cm-1": 124, "symmetry": "A1 (∥ c)", "relative_intensity": 0, "raman_active": true, "kinetic_energy": "F 32%, Ba 23%, O 22%"}, {"frequency_cm-1": 129, "symmetry": "A2", "relative_intensity": null, "raman_active": true, "kinetic_energy": "F 37%, O 22%, Ba 21%"}, {"frequency_cm-1": 135, "symmetry": "B1 (∥ a)", "relative_intensity": 0, "raman_active": true, "kinetic_energy": "Y 63%"}, {"frequency_cm-1": 137, "symmetry": "B2 (∥ b)", "relative_intensity": 1, "raman_active": true, "kinetic_energy": "Y 62%, Ba 16%"}, {"frequency_cm-1": 139, "symmetry": "A2", "relative_intensity": null, "raman_active": true, "kinetic_energy": "O 32%, Y 31%, Ba 23%"}, {"frequency_cm-1": 151, "symmetry": "B1 (∥ a)", "relative_intensity": 4, "raman_active": true, "kinetic_energy": "F 49%, Y 42%"}, {"frequency_cm-1": 152, "symmetry": "A1 (∥ c)", "relative_intensity": 0, "raman_active": true, "kinetic_energy": "Y 59%, F 16%"}, {"frequency_cm-1": 154, "symmetry": "B2 (∥ b)", "relative_intensity": 0, "raman_active": true, "kinetic_energy": "F 56%, Y 23%"}, {"frequency_cm-1": 165, "symmetry": "B2 (∥ b)", "relative_intensity": 0, "raman_active": true, "kinetic_energy": "Y 43%, F 29%, O 18%"}, {"frequency_cm-1": 169, "symmetry": "A2", "relative_intensity": null, "raman_active": true, "kinetic_energy": "O 52%, F 26%"}, {"frequency_cm-1": 169, "symmetry": "B1 (∥ a)", "relative_intensity": 2, "raman_active": true, "kinetic_energy": "F 54%, Y 32%"}, {"frequency_cm-1": 174, "symmetry": "A1 (∥ c)", "relative_intensity": 2, "raman_active": true, "kinetic_energy": "O 32%, F 30%, Y 22%"}, {"frequency_cm-1": 178, "symmetry": "A1 (∥ c)", "relative_intensity": 0, "raman_active": true, "kinetic_energy": "Y 42%, F 34%, O 20%"}, {"frequency_cm-1": 183, "symmetry": "B2 (∥ b)", "relative_intensity": 0, "raman_active": true, "kinetic_energy": "O 57%, Y 21%"}, {"frequency_cm-1": 188, "symmetry": "B1 (∥ a)", "relative_intensity": 3, "raman_active": true, "kinetic_energy": "F 33%, O 33%, Y 21%"}, {"frequency_cm-1": 192, "symmetry": "A1 (∥ c)", "relative_intensity": 1, "raman_active": true, "kinetic_energy": "F 66%, O 23%"}, {"frequency_cm-1": 194, "symmetry": "B2 (∥ b)", "relative_intensity": 0, "raman_active": true, "kinetic_energy": "F 46%, O 38%"}, {"frequency_cm-1": 195, "symmetry": "B1 (∥ a)", "relative_intensity": 2, "raman_active": true, "kinetic_energy": "F 46%, O 28%, Y 16%"}, {"frequency_cm-1": 195, "symmetry": "A2", "relative_intensity": null, "raman_active": true, "kinetic_energy": "F 70%, O 16%"}, {"frequency_cm-1": 201, "symmetry": "B2 (∥ b)", "relative_intensity": 0, "raman_active": true, "kinetic_energy": "F 54%, O 22%"}, {"frequency_cm-1": 202, "symmetry": "A2", "relative_intensity": null, "raman_active": true, "kinetic_energy": "O 45%, Y 34%"}, {"frequency_cm-1": 202, "symmetry": "B1 (∥ a)", "relative_intensity": 27, "raman_active": true, "kinetic_energy": "O 36%, Y 32%"}, {"frequency_cm-1": 204, "symmetry": "A2", "relative_intensity": null, "raman_active": true, "kinetic_energy": "Y 39%, F 39%, O 18%"}, {"frequency_cm-1": 211, "symmetry": "A1 (∥ c)", "relative_intensity": 6, "raman_active": true, "kinetic_energy": "O 37%, Y 28%, F 25%"}, {"frequency_cm-1": 214, "symmetry": "B2 (∥ b)", "relative_intensity": 0, "raman_active": true, "kinetic_energy": "F 51%, Y 47%", "motion": "stretches Y–F"}, {"frequency_cm-1": 217, "symmetry": "B1 (∥ a)", "relative_intensity": 22, "raman_active": true, "kinetic_energy": "F 43%, Y 30%, O 21%"}, {"frequency_cm-1": 224, "symmetry": "A2", "relative_intensity": null, "raman_active": true, "kinetic_energy": "Y 56%, F 27%"}, {"frequency_cm-1": 224, "symmetry": "B1 (∥ a)", "relative_intensity": 1, "raman_active": true, "kinetic_energy": "O 52%, F 29%, Y 16%"}, {"frequency_cm-1": 227, "symmetry": "A1 (∥ c)", "relative_intensity": 41, "raman_active": true, "kinetic_energy": "O 46%, Y 25%, F 17%"}, {"frequency_cm-1": 235, "symmetry": "B2 (∥ b)", "relative_intensity": 1, "raman_active": true, "kinetic_energy": "O 41%, F 27%"}, {"frequency_cm-1": 235, "symmetry": "A2", "relative_intensity": null, "raman_active": true, "kinetic_energy": "F 38%, Y 36%, O 18%"}, {"frequency_cm-1": 236, "symmetry": "A1 (∥ c)", "relative_intensity": 1, "raman_active": true, "kinetic_energy": "F 44%, Y 41%"}, {"frequency_cm-1": 244, "symmetry": "A1 (∥ c)", "relative_intensity": 18, "raman_active": true, "kinetic_energy": "O 53%, F 25%, Y 20%"}, {"frequency_cm-1": 247, "symmetry": "A2", "relative_intensity": null, "raman_active": true, "kinetic_energy": "O 31%, F 28%, Y 24%"}, {"frequency_cm-1": 248, "symmetry": "B2 (∥ b)", "relative_intensity": 0, "raman_active": true, "kinetic_energy": "O 51%, Y 27%, F 20%"}, {"frequency_cm-1": 249, "symmetry": "A2", "relative_intensity": null, "raman_active": true, "kinetic_energy": "O 48%, F 23%, Y 22%"}, {"frequency_cm-1": 255, "symmetry": "A1 (∥ c)", "relative_intensity": 15, "raman_active": true, "kinetic_energy": "F 50%, O 24%, Y 20%"}, {"frequency_cm-1": 256, "symmetry": "B2 (∥ b)", "relative_intensity": 0, "raman_active": true, "kinetic_energy": "O 36%, F 34%, Y 26%"}, {"frequency_cm-1": 258, "symmetry": "B1 (∥ a)", "relative_intensity": 7, "raman_active": true, "kinetic_energy": "F 57%, O 25%, Y 17%", "motion": "stretches Y–F"}, {"frequency_cm-1": 262, "symmetry": "B1 (∥ a)", "relative_intensity": 19, "raman_active": true, "kinetic_energy": "O 52%, Y 27%, F 17%"}, {"frequency_cm-1": 272, "symmetry": "A1 (∥ c)", "relative_intensity": 0, "raman_active": true, "kinetic_energy": "O 67%, F 26%"}, {"frequency_cm-1": 281, "symmetry": "A2", "relative_intensity": null, "raman_active": true, "kinetic_energy": "F 50%, O 40%"}, {"frequency_cm-1": 281, "symmetry": "B2 (∥ b)", "relative_intensity": 30, "raman_active": true, "kinetic_energy": "F 47%, O 33%"}, {"frequency_cm-1": 282, "symmetry": "B1 (∥ a)", "relative_intensity": 13, "raman_active": true, "kinetic_energy": "O 45%, F 33%, Y 16%"}, {"frequency_cm-1": 285, "symmetry": "A1 (∥ c)", "relative_intensity": 0, "raman_active": true, "kinetic_energy": "O 52%, F 25%, Y 19%"}, {"frequency_cm-1": 294, "symmetry": "B2 (∥ b)", "relative_intensity": 15, "raman_active": true, "kinetic_energy": "O 44%, F 34%", "motion": "stretches Y–O and Y–F"}, {"frequency_cm-1": 301, "symmetry": "B1 (∥ a)", "relative_intensity": 5, "raman_active": true, "kinetic_energy": "F 58%, O 24%"}, {"frequency_cm-1": 303, "symmetry": "A2", "relative_intensity": null, "raman_active": true, "kinetic_energy": "O 50%, F 31%"}, {"frequency_cm-1": 314, "symmetry": "B2 (∥ b)", "relative_intensity": 40, "raman_active": true, "kinetic_energy": "O 38%, F 37%, Y 17%"}, {"frequency_cm-1": 317, "symmetry": "B1 (∥ a)", "relative_intensity": 9, "raman_active": true, "kinetic_energy": "F 48%, O 35%", "motion": "stretches Y–F"}, {"frequency_cm-1": 327, "symmetry": "A1 (∥ c)", "relative_intensity": 4, "raman_active": true, "kinetic_energy": "F 88%", "motion": "stretches Y–F"}, {"frequency_cm-1": 329, "symmetry": "A2", "relative_intensity": null, "raman_active": true, "kinetic_energy": "F 83%", "motion": "stretches Y–F"}, {"frequency_cm-1": 331, "symmetry": "B2 (∥ b)", "relative_intensity": 23, "raman_active": true, "kinetic_energy": "F 70%, O 16%", "motion": "stretches Y–F"}, {"frequency_cm-1": 332, "symmetry": "B1 (∥ a)", "relative_intensity": 16, "raman_active": true, "kinetic_energy": "O 51%, F 40%"}, {"frequency_cm-1": 342, "symmetry": "B2 (∥ b)", "relative_intensity": 22, "raman_active": true, "kinetic_energy": "F 56%, O 23%, Y 16%", "motion": "stretches Y–F"}, {"frequency_cm-1": 351, "symmetry": "A1 (∥ c)", "relative_intensity": 0, "raman_active": true, "kinetic_energy": "O 67%"}, {"frequency_cm-1": 360, "symmetry": "B1 (∥ a)", "relative_intensity": 3, "raman_active": true, "kinetic_energy": "F 74%", "motion": "stretches Y–F"}, {"frequency_cm-1": 367, "symmetry": "B1 (∥ a)", "relative_intensity": 0, "raman_active": true, "kinetic_energy": "O 37%, F 37%, Y 15%"}, {"frequency_cm-1": 369, "symmetry": "A2", "relative_intensity": null, "raman_active": true, "kinetic_energy": "O 52%, F 22%, Si 16%"}, {"frequency_cm-1": 371, "symmetry": "B2 (∥ b)", "relative_intensity": 0, "raman_active": true, "kinetic_energy": "F 58%, O 35%", "motion": "stretches Y–F"}, {"frequency_cm-1": 374, "symmetry": "A1 (∥ c)", "relative_intensity": 17, "raman_active": true, "kinetic_energy": "F 74%", "motion": "stretches Y–F"}, {"frequency_cm-1": 375, "symmetry": "A2", "relative_intensity": null, "raman_active": true, "kinetic_energy": "F 44%, O 38%", "motion": "stretches Y–F"}, {"frequency_cm-1": 384, "symmetry": "A1 (∥ c)", "relative_intensity": 0, "raman_active": true, "kinetic_energy": "O 93%", "motion": "bends SiO₄ groups"}, {"frequency_cm-1": 384, "symmetry": "A2", "relative_intensity": null, "raman_active": true, "kinetic_energy": "O 76%, F 19%", "motion": "bends SiO₄ groups"}, {"frequency_cm-1": 396, "symmetry": "B2 (∥ b)", "relative_intensity": 5, "raman_active": true, "kinetic_energy": "O 96%", "motion": "bends SiO₄ groups"}, {"frequency_cm-1": 403, "symmetry": "B1 (∥ a)", "relative_intensity": 1, "raman_active": true, "kinetic_energy": "O 93%", "motion": "bends SiO₄ groups"}, {"frequency_cm-1": 404, "symmetry": "A1 (∥ c)", "relative_intensity": 5, "raman_active": true, "kinetic_energy": "F 53%, O 41%"}, {"frequency_cm-1": 411, "symmetry": "A2", "relative_intensity": null, "raman_active": true, "kinetic_energy": "F 60%, O 30%"}, {"frequency_cm-1": 417, "symmetry": "A1 (∥ c)", "relative_intensity": 2, "raman_active": true, "kinetic_energy": "F 50%, O 44%"}, {"frequency_cm-1": 429, "symmetry": "A2", "relative_intensity": null, "raman_active": true, "kinetic_energy": "O 61%, F 35%", "motion": "bends SiO₄ groups"}, {"frequency_cm-1": 431, "symmetry": "B2 (∥ b)", "relative_intensity": 0, "raman_active": true, "kinetic_energy": "O 79%, F 19%", "motion": "bends SiO₄ groups"}, {"frequency_cm-1": 437, "symmetry": "B1 (∥ a)", "relative_intensity": 0, "raman_active": true, "kinetic_energy": "O 75%, F 17%", "motion": "bends SiO₄ groups"}, {"frequency_cm-1": 490, "symmetry": "A1 (∥ c)", "relative_intensity": 0, "raman_active": true, "kinetic_energy": "O 69%, Si 28%", "motion": "bends SiO₄ groups"}, {"frequency_cm-1": 502, "symmetry": "B1 (∥ a)", "relative_intensity": 13, "raman_active": true, "kinetic_energy": "O 70%, Si 26%", "motion": "bends SiO₄ groups"}, {"frequency_cm-1": 506, "symmetry": "B2 (∥ b)", "relative_intensity": 12, "raman_active": true, "kinetic_energy": "O 65%, Si 31%", "motion": "bends SiO₄ groups"}, {"frequency_cm-1": 523, "symmetry": "A2", "relative_intensity": null, "raman_active": true, "kinetic_energy": "O 81%, Si 16%", "motion": "bends SiO₄ groups"}, {"frequency_cm-1": 539, "symmetry": "B2 (∥ b)", "relative_intensity": 0, "raman_active": true, "kinetic_energy": "O 76%, Si 21%", "motion": "bends SiO₄ groups"}, {"frequency_cm-1": 539, "symmetry": "B1 (∥ a)", "relative_intensity": 4, "raman_active": true, "kinetic_energy": "O 73%, Si 25%", "motion": "bends SiO₄ groups"}, {"frequency_cm-1": 549, "symmetry": "B2 (∥ b)", "relative_intensity": 0, "raman_active": true, "kinetic_energy": "O 76%, Si 22%", "motion": "bends SiO₄ groups"}, {"frequency_cm-1": 550, "symmetry": "A2", "relative_intensity": null, "raman_active": true, "kinetic_energy": "O 78%, Si 20%", "motion": "bends SiO₄ groups"}, {"frequency_cm-1": 552, "symmetry": "B1 (∥ a)", "relative_intensity": 3, "raman_active": true, "kinetic_energy": "O 72%, Si 20%", "motion": "bends SiO₄ groups"}, {"frequency_cm-1": 560, "symmetry": "A1 (∥ c)", "relative_intensity": 19, "raman_active": true, "kinetic_energy": "O 78%, Si 19%", "motion": "bends SiO₄ groups"}, {"frequency_cm-1": 579, "symmetry": "A1 (∥ c)", "relative_intensity": 13, "raman_active": true, "kinetic_energy": "O 77%, Si 19%", "motion": "bends SiO₄ groups"}, {"frequency_cm-1": 579, "symmetry": "A2", "relative_intensity": null, "raman_active": true, "kinetic_energy": "O 77%, Si 19%", "motion": "bends SiO₄ groups"}, {"frequency_cm-1": 846, "symmetry": "A1 (∥ c)", "relative_intensity": 0, "raman_active": true, "kinetic_energy": "O 62%, Si 37%", "motion": "stretches Si–O antisymmetrically"}, {"frequency_cm-1": 853, "symmetry": "A2", "relative_intensity": null, "raman_active": true, "kinetic_energy": "O 67%, Si 32%", "motion": "stretches Si–O antisymmetrically"}, {"frequency_cm-1": 856, "symmetry": "B2 (∥ b)", "relative_intensity": 27, "raman_active": true, "kinetic_energy": "O 89%", "motion": "stretches Si–O"}, {"frequency_cm-1": 866, "symmetry": "B1 (∥ a)", "relative_intensity": 7, "raman_active": true, "kinetic_energy": "O 94%", "motion": "stretches Si–O"}, {"frequency_cm-1": 870, "symmetry": "A2", "relative_intensity": null, "raman_active": true, "kinetic_energy": "O 88%", "motion": "stretches Si–O"}, {"frequency_cm-1": 874, "symmetry": "A1 (∥ c)", "relative_intensity": 15, "raman_active": true, "kinetic_energy": "O 93%", "motion": "stretches Si–O"}, {"frequency_cm-1": 880, "symmetry": "B2 (∥ b)", "relative_intensity": 61, "raman_active": true, "kinetic_energy": "O 68%, Si 32%", "motion": "stretches Si–O antisymmetrically"}, {"frequency_cm-1": 896, "symmetry": "B1 (∥ a)", "relative_intensity": 100, "raman_active": true, "kinetic_energy": "O 62%, Si 38%", "motion": "stretches Si–O antisymmetrically"}, {"frequency_cm-1": 909, "symmetry": "B1 (∥ a)", "relative_intensity": 0, "raman_active": true, "kinetic_energy": "O 58%, Si 41%", "motion": "stretches Si–O antisymmetrically"}, {"frequency_cm-1": 909, "symmetry": "A1 (∥ c)", "relative_intensity": 17, "raman_active": true, "kinetic_energy": "O 57%, Si 43%", "motion": "stretches Si–O antisymmetrically"}, {"frequency_cm-1": 937, "symmetry": "B2 (∥ b)", "relative_intensity": 0, "raman_active": true, "kinetic_energy": "O 57%, Si 43%", "motion": "stretches Si–O antisymmetrically"}, {"frequency_cm-1": 945, "symmetry": "A2", "relative_intensity": null, "raman_active": true, "kinetic_energy": "O 57%, Si 43%", "motion": "stretches Si–O antisymmetrically"}, {"frequency_cm-1": 958, "symmetry": "B1 (∥ a)", "relative_intensity": 2, "raman_active": true, "kinetic_energy": "O 59%, Si 41%", "motion": "stretches Si–O antisymmetrically"}, {"frequency_cm-1": 959, "symmetry": "B2 (∥ b)", "relative_intensity": 59, "raman_active": true, "kinetic_energy": "O 60%, Si 40%", "motion": "stretches Si–O antisymmetrically"}, {"frequency_cm-1": 964, "symmetry": "A1 (∥ c)", "relative_intensity": 94, "raman_active": true, "kinetic_energy": "O 59%, Si 41%", "motion": "stretches Si–O antisymmetrically"}, {"frequency_cm-1": 1000, "symmetry": "A2", "relative_intensity": null, "raman_active": true, "kinetic_energy": "O 60%, Si 40%", "motion": "stretches Si–O antisymmetrically"}]}, "ground_state": {"method": "r²SCAN", "program": "dft", "energy_above_hull_meV_per_atom": 3, "magnetic_order": "none"}, "notes_on_the_results": {"notes": ["The second strongest line, at 964 cm⁻¹, is 94% as strong as the strongest, so a small error could make them change places.", "The Born charges, as means over directions and each element's atoms, are 2.68 for Ba, 3.70 for Y, 3.03 for Si, −2.00 for O and −1.31 for F. A line's dipole needn't follow from the mean Born charges, since their principal values run from −3.01 to −1.38 for O and from −1.84 to −0.85 for F."]}, "run_times": {"this_property": ["r²SCAN DFPT Γ-point phonons, permittivity and Born charges with their ground state (40 atoms, 24 k-points, further k-points of its own for the field's response): 5.1 min on 16 vCPUs (AMD EPYC)."]}}